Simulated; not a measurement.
{"formula": "Ac3Ta2O2N5", "space_group": "I4/mmm", "property": "spin–orbit splittings at the band edges", "method": {"name": "r²SCAN with spin–orbit coupling", "program": "dft", "known_error": "In our tests on 11 semiconductors with no atom heavier than tellurium, r²SCAN's split-off energies were typically 5% under the measured ones (in Carrier and Wei, arXiv:cond-mat/0403409), while its gaps are usually too narrow, and its spin splittings have had only one test against measurement (Sakano et al., arXiv:1205.3005)."}, "notes": ["The bands, and so the gap, were made self-consistent with spin–orbit coupling, with no atom moved.", "The crystal has an inversion, which with time reversal keeps every level twofold, so no band's spins are split.", "Coordinates of k are in the reciprocal axes of the conventional cell."], "structure": {"cell": {"a": 4.109, "c": 21.332}, "sites": [["Ac", "2a", 0, 0, 0], ["Ac", "4e", 0, 0, 0.1813], ["Ta", "4e", 0, 0, 0.4064], ["O", "4e", 0, 0, 0.2995], ["N", "2b", 0, 0, 0.5], ["N", "8g", 0, 0.5, 0.1014]], "relaxed_in": "r²SCAN", "starting_structure": "a calculated one from the Alexandria database"}, "values": {"r²SCAN_gap_without_the_coupling_eV": 0.8, "r²SCAN_gap_with_the_coupling_eV": 0.78, "valence_top_at": "zone-boundary point k = (0.5, 0.5, 0.5)", "conduction_bottom_at": "Γ", "valence_spin_splitting_meV": 0, "valence_spin_splitting_coefficient_α_eV_Å": 0, "conduction_spin_splitting_meV": 0, "conduction_spin_splitting_coefficient_α_eV_Å": 0}, "ground_state": {"method": "r²SCAN", "program": "dft", "energy_above_hull_meV_per_atom": 0, "magnetic_order": "none"}, "notes_on_the_results": {"notes": ["Without the coupling, neither edge is a threefold level that lies clear of the other bands, so no split-off energy is given.", "The remaining notes are on the crystal's structure and ground state.", "At its size, the gap in r²SCAN is typically 20 to 40% too narrow, by our tests, and can be under half the real one."]}, "run_times": {"this_property": ["r²SCAN+SOC single point with band energies (12 atoms, 100 k-points, with a search for the band edges over many further k-points): 1.7 min on 16 vCPUs (Intel Xeon)."]}}